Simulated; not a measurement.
{"formula": "FeCr2Te4", "space_group": "C2/m", "property": "vacancy", "of": {"defect": "Fe vacancy", "charge": 0}, "method": {"name": "r²SCAN supercell, relaxed in a fixed cell", "program": "dft", "known_error": "In 25 pure metals the vacancy's energy was 0.3 eV from the measured one on average and up to 1.1 eV off; no alloy or metallic compound was checked, and of magnetic compounds only two oxides, whose O vacancies were 0.3 and 0.9 eV too high."}, "notes": ["It is in a ferromagnetic supercell of 56 atoms that repeats every 10.8 Å.", "The values leave out spin–orbit coupling.", "The remaining notes are on the crystal's structure and ground state.", "r²SCAN can give a metal moments that are too large, or that the real one lacks, and can choose the wrong order."], "structure": {"cell": {"a": 13.922, "b": 4.091, "c": 6.976, "beta": 120.53}, "sites": [["Fe", "2a", 0, 0, 0], ["Cr", "4i", 0.2518, 0, 0.2612], ["Te", "4i", 0.1256, 0, 0.4597], ["Te", "4i", 0.3718, 0, 0.0379]], "relaxed_in": "r²SCAN", "starting_structure": "a calculated one from the Materials Cloud three-dimensional crystals database, as copied in the data set Massive Atomic Diversity"}, "values": {"formation_energy_with_its_atom_put_in_its_element_eV": -0.63, "the_same_with_no_atom_moved_eV": -0.54, "element_as": "ferromagnetic bcc Fe (space group Im-3m)", "change_of_net_moment_muB": -3.6}, "ground_state": {"method": "r²SCAN", "program": "dft", "energy_above_hull_meV_per_atom": 52, "magnetic_order": "ferromagnetic"}, "notes_on_the_results": {"notes": ["Since its energy is below zero, the perfect crystal would give up some Fe to the element.", "Relaxing moves the nearest atoms: 6 Te by 0.01 Å outwards on average; 2 Cr by 0.01 Å inwards.", "A learned potential (PET-OMat) gave DFT its first guess, and found no other low minimum by pushing the atoms around this vacancy."]}, "run_times": {"this_property": ["The learned potential PET-OMat, relaxations of a supercell with a vacancy (55 atoms, 1 defect position): 40 s on 16 vCPUs (AMD EPYC).", "r²SCAN relaxation in a fixed cell, 2 runs (18 k-points, spin-polarised, 4 steps): 2.2 min (56 atoms) and 2.7 min (55 atoms) on 16 vCPUs (Intel Xeon).", "r²SCAN single point, 3 runs (spin-polarised): from 42 s (7 atoms, 1,024 k-points) to 7.3 min (55 atoms, 128 k-points) on 16 vCPUs (Intel Xeon), summing to 9.2 min.", "r²SCAN single point (7 atoms, 144 k-points, spin-polarised): 38 s on 4 vCPUs (Intel Xeon).", "Together these used 4.0 vCPU-hours.", "Its runs, timed or not, include those on the perfect crystal, but not any shared ones behind its element's energy."]}}